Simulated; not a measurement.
{"formula": "Tl2AgPdCl6", "space_group": "I4/m", "property": "electric field gradients and quadrupole couplings", "method": {"name": "r²SCAN+rVV10", "program": "dft", "known_error": "In our tests on 74 crystals, none a known magnet or with a U, 83 quadrupole couplings lay typically 10% from the measured ones, but small ones can be far off, and in four salts with nearly degenerate d orbitals Fe's Mössbauer splittings were mostly 1.6 to 3 times too large."}, "notes": ["The gradients are for atoms at rest. Vzz is the tensor's principal value of largest size. A coupling is the size of eQVzz/h, for the isotope's tabulated quadrupole moment Q (Stone, IAEA, INDC(NDS)-0833, 2021). A site's number counts its element's sites in the structure's order.", "Spin–orbit coupling is left out, which can move the gradients at and beside Tl. In our tests it moved some heavy elements' by next to nothing, and Bi's in Bi₂Se₃ by over half.", "We haven't compared a gradient at Tl with measurement, so the known error doesn't cover it.", "The gradients are those of the magnetic state, whose order, uneven filling of the orbitals or slight distortion can give a site a gradient or an asymmetry that the structure's symmetry forbids. Where it makes a site's atoms differ, the largest is given. An NQR line leaves out the hyperfine field of that order, which would split it.", "The remaining notes are on the crystal's structure and ground state.", "Without a U, r²SCAN+rVV10 can turn an insulating oxide or halide with moments into a metal.", "r²SCAN+rVV10 can give a metal moments that are too large, or that the real one lacks, and can choose the wrong order."], "caution": "Some of these results are doubtful; see the notes after them.", "structure": {"cell": {"a": 7.002, "c": 9.989}, "sites": [["Tl", "4d", 0, 0.5, 0.25], ["Ag", "2a", 0, 0, 0], ["Pd", "2b", 0, 0, 0.5], ["Cl", "4e", 0, 0, 0.2582], ["Cl", "8h", 0.2346, 0.2804, 0]], "relaxed_in": "r²SCAN+rVV10", "starting_structure": "a calculated one from the Open Quantum Materials Database"}, "values": {"sites": {"Tl": {"Vzz_1e21_V_per_m2": -1.38, "asymmetry": 0.0}, "Ag": {"Vzz_1e21_V_per_m2": 0.42, "asymmetry": 0.0}, "Pd": {"Vzz_1e21_V_per_m2": null}, "Cl1": {"Vzz_1e21_V_per_m2": 20.9, "asymmetry": 0.0, "Vzz_axis": "along c (along its bonds to Ag and Pd)", "isotope": "35Cl", "quadrupole_coupling_size_MHz": 41.2, "highest_NQR_line_MHz": 20.6}, "Cl2": {"Vzz_1e21_V_per_m2": 20.8, "asymmetry": 0.0, "Vzz_axis": "at right angles to c (along its bonds to Ag and Pd)", "isotope": "35Cl", "quadrupole_coupling_size_MHz": 41.2, "highest_NQR_line_MHz": 20.6}}}, "ground_state": {"method": "r²SCAN+rVV10", "program": "dft", "energy_above_hull_meV_per_atom": 0, "magnetic_order": "ferromagnetic"}, "notes_on_the_results": {"notes": ["In 10²¹ V/m², Vzz comes out as +0.16 (asymmetry 0.00) at Pd. That isn't given as a value, since it's what is left of large parts that cancel, on which our codes have disagreed.", "By Löwdin's projections, Cl1's p orbital along the axis of Vzz holds 1.62 electrons, and the two across it 1.90 each on average; Cl2's p orbital along the axis of Vzz holds 1.62 electrons, and the two across it 1.90 each on average. These counts move charge from anions to cations, so they compare only between sites with like neighbours, and to about 0.03 electron. In our tests such counts followed large changes of a gradient, but not always those of about 10%.", "At Tl and Ag, a coarser mesh of k-points may change the gradient by up to a quarter, or by 0.04 × 10²¹ V/m² where it is small."]}, "run_times": {"this_property": ["r²SCAN+rVV10 single point with electric field gradients, 2 runs (10 atoms, spin-polarised): 46 s (9×9×9 k-mesh) and 2.1 min (12×12×12 k-mesh) on 16 vCPUs (Intel Xeon).", "r²SCAN+rVV10 single point (10 atoms, 432 k-points, spin-polarised): 42 s on 16 vCPUs (Intel Xeon).", "Together these used 57 vCPU-minutes."]}}